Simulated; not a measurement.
{"formula": "Cr2AlC", "space_group": "P6_3/mmc", "property": "dilute substitutional solute", "of": {"solute": "Ti"}, "method": {"name": "r²SCAN supercell, relaxed in a fixed cell and corrected for its strain", "program": "dft", "known_error": "In pure non-magnetic metals, plain r²SCAN missed 22 measured heats of solution by 0.13 eV on average and up to 0.5, 32 changes of volume by 0.6 Å³ and up to 3.8, with transition metals' the worst, and 18 bindings with a vacancy by 0.07 eV and up to 0.2, and all three heats at saturation were 0.3 to 0.7 eV too high; no compound was checked; no magnet was checked in this functional."}, "notes": ["One atom of Ti took the place of one of Cr or Al or C in an antiferromagnetic supercell of 96 atoms that repeats every 9.9 Å, and the atoms were relaxed in the fixed cell. Each of three unlike sites was calculated.", "No site between the atoms was calculated. Each relaxation kept its starting symmetry, so a lower form with less would have been missed. Zero-point motion and the entropy of vibrations are left out.", "The remaining notes are on the crystal's structure and ground state.", "r²SCAN can give a metal moments that are too large, or that the real one lacks, and can choose the wrong order."], "caution": "The crystal's structure or ground state is in some doubt; see the notes after the results.", "values": {"replaces": "Cr", "heat_of_solution_from_its_element_eV": -1.07, "chemical_potential_of_the_replaced_atom_for_that_heat_from_its_element_eV": -0.06, "heat_of_solution_at_saturation_eV": 0.98, "change_of_volume_Å3_per_solute_atom": 3.6}, "structure": {"cell": {"a": 2.852, "c": 12.795}, "sites": [["Cr", "4f", "1/3", "2/3", 0.5857], ["Al", "2c", "1/3", "2/3", 0.25], ["C", "2a", 0, 0, 0]], "relaxed_in": "r²SCAN", "starting_structure": "a calculated one from the Materials Project"}, "ground_state": {"method": "r²SCAN", "program": "dft", "energy_above_hull_meV_per_atom": 0, "magnetic_order": "antiferromagnetic"}, "notes_on_the_results": {"notes": ["Its heat of solution on Cr is −1.07 eV, counted from ω-Ti (space group P6/mmm, lower in r²SCAN than its usual form), so dissolving it gives off heat. That is for the growth of the host that favours the solute most, with a chemical potential, counted from the element at 0 K, of −0.06 eV for Cr, in equilibrium with elemental C and solid CrAl (structure by analogy). It would be 0.01 eV on Al and 6.11 eV on C, in the growth that favours each. So those differences aren't site preferences. In a growth in which the host is poorest in Cr, the Ti prefers the site of Cr to that of Al by 1.20 eV. In a growth in which the host is poorest in Al, the Ti prefers the site of Cr to that of Al by 1.02 eV. In a growth in which the host is poorest in C, the Ti prefers the site of Cr to that of Al by 1.07 eV. At saturation the heat on Cr is 0.98 eV, with chemical potentials, counted from the elements at 0 K, of −2.05 eV for Ti and −0.06 eV for Cr, in equilibrium with solid CrAl (structure by analogy) and solid TiCr₂AlC₂ from our own calculations. That heat depends on how stable solid CrAl and solid TiCr₂AlC₂ really are, for which only a predicted structure was used. The higher that is, the less dissolves.", "Relaxing moves the nearest atoms: 3 C by 0.04 Å outwards on average. By the cell's stress and the host's bulk modulus, each atom of Ti would swell the crystal by 3.6 Å³, or 32% of a mean atom's volume. The Ti itself has next to no moment. The cell has a net moment of 1.42 μB.", "The remaining notes are on the crystal's structure and ground state.", "In its magnetic order, a distortion strains the crystal by up to 0.2% and shifts atoms by up to 0.04 Å, which is averaged out in the structure that is given."]}, "run_times": {"this_property": ["Choice of a supercell: 2 s on 16 vCPUs (Intel Xeon).", "r²SCAN single point, 11 runs (spin-polarised): from 21 s (16 atoms, 864 k-points) to 8.5 min (96 atoms, 144 k-points) on 16 vCPUs (AMD EPYC), summing to 29 min.", "r²SCAN single point (96 atoms, 144 k-points, spin-polarised): 10 min on 32 vCPUs (AMD EPYC).", "r²SCAN relaxation in a fixed cell, 6 runs (96 atoms, 16 k-points, spin-polarised): from 2.4 min (4 steps) to 4.4 min (5 steps) on 16 vCPUs (AMD EPYC), summing to 19 min.", "Together these used 18 vCPU-hours.", "Its runs, timed or not, include those on the perfect crystal, but not any shared ones behind its elements' energies and its competing phases."]}}